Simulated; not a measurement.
{"formula": "Y6As3PSe2", "space_group": "C2/m", "property": "surface energy and work function", "of": {"face": "(1 1 -2)", "termination": "Y6As3PSe2, with Y6As3PSe2 at 2.89 Å beneath it as cut"}, "method": {"name": "r²SCAN on a slab", "program": "dft", "known_error": "In our r²SCAN tests, work functions were 0.2 eV too low on average and up to 0.7 (37 faces of 16 crystals), and five elements' mean surface energies within 21% of measurement; compounds' are untested."}, "notes": ["The surface stress is rough: in our test on one face of a metal, it went from 0.8 to 1.9 N/m with the mesh and the thickness.", "The cut breaks 6.0 Y–As (2.84 to 2.93 Å), 4.0 Y–Se (2.93 to 2.94 Å) and 2.0 Y–P (2.85 Å) bonds per nm², for the two new faces together.", "The slab is bare and stoichiometric. A learned potential (PET-OMat) chose its cut and starting positions, from which r²SCAN relaxed it. A reconstruction may have been missed, and no other thickness was tried."], "values": {"surface_energy_J_per_m2": 0.7, "work_function_eV": 3.02, "tensile_surface_stress_averaged_over_directions_N_per_m": 1.4, "outer_atoms_move_out_from_slab_middle_A": {"Y": -0.15, "Se": 0.1, "As": 0.11, "P": 0.02}}, "structure": {"cell": {"a": 17.81, "b": 4.082, "c": 8.183, "beta": 103.17}, "sites": [["Y", "4i", 0.1627, 0, 0.0904], ["Y", "4i", 0.1633, 0, 0.5743], ["Y", "4i", 0.4976, 0, 0.7421], ["As", "2a", 0, 0, 0], ["As", "4i", 0.3313, 0, 0.6663], ["P", "2c", 0, 0, 0.5], ["Se", "4i", 0.3325, 0, 0.1644]], "relaxed_in": "r²SCAN", "starting_structure": "a calculated one from the Alexandria database", "slab": {"atoms": 48, "thickness_A": 11.6, "surface_cell": {"a": 9.14, "b": 11.56, "gamma": 71.6}}}, "ground_state": {"method": "r²SCAN", "program": "dft", "energy_above_hull_meV_per_atom": 9, "magnetic_order": "none"}, "run_times": {"this_property": ["The learned potential PET-OMat, first guess at the structure, which DFT may not use (12 atoms): 13 s on 4 vCPUs (AMD EPYC).", "The learned potential PET-OMat, screening and relaxations of candidate slabs, 3 runs (at most 112 atoms): from 26 s (1 face) to 2.6 min (17 faces) on 16 vCPUs (Intel Xeon), summing to 3.8 min.", "r²SCAN relaxation in a fixed cell, 4 runs (cell with vacuum): from 37 s (24 atoms, 45 k-points, 5 steps) to 90 s (48 atoms, 20 k-points, 5 steps) on 16 vCPUs (Intel Xeon), summing to 4.5 min.", "r²SCAN single point, 8 runs: from 45 s (24 atoms, 98 k-points, cell with vacuum) to 2.1 min (24 atoms, 378 k-points) on 16 vCPUs (Intel Xeon), summing to 12 min.", "Together these used 5.3 vCPU-hours.", "These runs were for 4 cuts of its faces together."]}}